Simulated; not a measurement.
{"material": "amorphous Ni₇₅P₂₅", "nominal_atomic_percent": {"Ni": 75, "P": 25}, "how_its_cells_were_made": "The learned potential PET-MAD-S 1.6 cooled 6 melts of about 100 atoms (starting temperature 1500 to 1800 K) at 17 to 20 K/ps, with its pressure corrected to DFT's, to 45% of their starting temperature, and then to 300 K in a few ps. VASP, in r²SCAN at one k-point, with collinear spin from a ferromagnetic start, then relaxed each glass's atoms and volume at 0 K. So fast a quench leaves more disorder than a real glass has, and the composition may really crystallise or unmix.", "cell": "Number 5 of 6. One cell's values scatter about the glass's.", "atoms_in_the_cell": {"Ni": 73, "P": 24}, "structure": {"method": "A learned potential's quench, relaxed in r²SCAN by VASP.", "cubic_cell_side_angstrom": 10.174, "positions_angstrom": {"Ni": [[7.42, 0.02, 5.28], [3.36, 6.13, 0.38], [1.12, 6.17, 9.48], [1.26, 9.26, 6.85], [9.3, 7.69, 6.51], [10.01, 2.78, 6.96], [9.33, 6.62, 1.09], [6.47, 2.29, 4.93], [5.35, 5.59, 2.05], [1.11, 8.5, 2.95], [6.98, 6.84, 7.07], [9.45, 3.72, 2.77], [0.18, 4.18, 5.09], [4.15, 7.49, 3.11], [4.98, 9.19, 4.89], [2.05, 5.72, 4.91], [0.25, 6.05, 3.24], [1.07, 3.69, 8.94], [9.19, 0.5, 6.8], [4.72, 3.73, 3.79], [6.77, 8.31, 9.52], [9.39, 0.61, 0.4], [5.16, 9.39, 2.15], [0.55, 8.61, 0.29], [1.39, 0.83, 3.55], [4.49, 7.12, 8.66], [1.24, 1.97, 0.77], [0.94, 4.63, 1.17], [5.49, 8.93, 7.53], [9.28, 1.8, 4.51], [6.27, 6.01, 9.84], [3.01, 0.44, 5.6], [3.34, 0.25, 8.03], [9.9, 5.36, 7.4], [6.97, 2.56, 9.66], [5.16, 1.64, 1.15], [10.03, 9.57, 4.81], [8.73, 9.89, 2.65], [2.27, 2.77, 4.75], [2.86, 5.5, 2.62], [2.04, 6.68, 7.12], [3.32, 2.05, 9.61], [2.95, 8.42, 1.19], [7.17, 4.18, 3.59], [3.76, 4.45, 6.04], [2.49, 2.45, 7.16], [8.43, 5.71, 5.28], [4.94, 3.99, 0.01], [4.27, 1.3, 3.64], [2.97, 3.02, 2.15], [7.05, 7.59, 1.85], [8.64, 6.85, 8.88], [9.32, 3.02, 0.25], [2.62, 8.13, 4.97], [7.14, 0.39, 8.45], [8.66, 7.76, 3.92], [9.13, 9.23, 8.68], [3.05, 0.64, 1.65], [7.65, 4.68, 1.08], [6.28, 4.66, 5.96], [6.54, 0.78, 3.19], [6.38, 6.72, 4.23], [4.63, 9.63, 9.95], [7.72, 2.19, 1.88], [2.46, 8.3, 8.93], [6.98, 0.12, 0.78], [3.25, 4.88, 8.4], [7.47, 2.42, 7.14], [4.62, 6.82, 6.19], [5.11, 3.14, 7.74], [7.58, 4.61, 8.26], [5.42, 0.93, 6.67], [0.85, 1.03, 8.55]], "P": [[0.55, 7.48, 4.88], [2.75, 3.98, 0.18], [4.33, 2.38, 5.6], [9.87, 1.59, 2.32], [8.91, 1.74, 8.69], [5.26, 1.31, 8.95], [5.04, 7.56, 0.76], [4.36, 5.76, 4.31], [6.76, 8.86, 3.7], [1.62, 4.43, 6.83], [3.47, 8.57, 6.91], [7.57, 8.95, 7.05], [9.34, 4.96, 9.64], [5.91, 3.45, 1.93], [5.43, 5.32, 7.9], [8.19, 5.9, 2.89], [0.93, 1.13, 5.86], [0.44, 7.75, 8.24], [8.54, 8.74, 0.63], [1.42, 6.88, 1.45], [2.16, 0.05, 9.99], [3.17, 9.52, 3.38], [1.38, 4.05, 3.29], [8.26, 3.54, 5.51]]}}, "density": {"method": "The volume that VASP's r²SCAN gave after the learned potential's quench.", "known_error": "Against 31 measured amorphous metals it was 3% high on average, and its root-mean-square error in a change was 9%.", "g_per_cm3": 7.93}}